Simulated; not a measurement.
{"formula": "TiPd6Au", "space_group": "P4/mmm", "property": "electric field gradients and quadrupole couplings", "method": {"name": "r²SCAN", "program": "our DFT code", "known_error": "These runs use's own PAW data, which differ from the ground state's."}, "notes": ["The gradients are for atoms at rest. Vzz is the tensor's principal value of largest size. A coupling is the size of eQVzz/h, for the isotope's tabulated quadrupole moment Q (Stone, IAEA, INDC(NDS)-0833, 2021). A site's number counts its element's sites in the structure's order.", "Spin–orbit coupling is left out, which can move the gradients at and beside Au. In our tests it moved some heavy elements' by next to nothing, and Bi's in Bi₂Se₃ by over half."], "caution": "Some of these results are doubtful; see the notes after them.", "structure": {"cell": {"a": 5.597, "c": 3.874}, "sites": [["Ti", "1a", 0, 0, 0], ["Pd", "2f", 0, 0.5, 0], ["Pd", "4k", 0.2425, 0.2425, 0.5], ["Au", "1c", 0.5, 0.5, 0]], "relaxed_in": "r²SCAN", "starting_structure": "a calculated one from the Alexandria database"}, "values": {"sites": {"Ti": {"Vzz_1e21_V_per_m2": -1.81, "asymmetry": 0.0, "isotope": "49Ti", "quadrupole_coupling_size_MHz": 10.8, "highest_NQR_line_MHz": 2.32}, "Pd1": {"Vzz_1e21_V_per_m2": 8.2, "asymmetry": 0.1, "isotope": "105Pd", "quadrupole_coupling_size_MHz": 131, "highest_NQR_line_MHz": 39.2}, "Pd2": {"Vzz_1e21_V_per_m2": -4.0, "asymmetry": 0.4, "isotope": "105Pd", "quadrupole_coupling_size_MHz": 63.8, "highest_NQR_line_MHz": 18.6}, "Au": {"Vzz_1e21_V_per_m2": 2.91, "asymmetry": 0.0, "Vzz_axis": "along c", "isotope": "197Au", "quadrupole_coupling_size_MHz": 38.4, "highest_NQR_line_MHz": 19.2}}}, "ground_state": {"method": "r²SCAN", "program": "our DFT code", "energy_above_hull_meV_per_atom": 5, "magnetic_order": "none"}, "notes_on_the_results": {"notes": ["By Löwdin's projections in our DFT code, Au's d orbitals hold 9.70 electrons, and dxy + dx²−y² − (dxz + dyz)/2 − dz² is −0.05, with z along the axis of Vzz. These counts move charge from anions to cations, so they compare only between sites with like neighbours, and to about 0.03 electron. A positive imbalance makes Vzz more positive, but uneven p orbitals, which aren't counted, often outweigh it.", "The gradient at Pd1 and Pd2 is what is left of large parts that cancel. In our repeats of gradients over 0.3 × 10²¹ V/m² that passed our other checks, our DFT code's and VASP's sizes differed by over a quarter at 3 of 36 sites of Pd.", "The gradient at Au is less sure than the known error says. Those of linear gold(I) were 11 to 38% too small, and those of square-planar gold(III) up to 1.9 mm/s off, most of all where the measured one is near zero.", "At Ti, Pd1 and Pd2, a coarser mesh of k-points may change the gradient by up to a quarter, or by 0.04 × 10²¹ V/m² where it is small."]}, "run_times": {"this_property": ["Our DFT code, r²SCAN single point with electric field gradients (8 atoms, 3,328 k-points): 54 s on 4 vCPUs (Intel Xeon).", "Our DFT code, r²SCAN single point with electric field gradients on a coarser k-mesh as a check (8 atoms, 1,536 k-points): 59 s on 4 vCPUs (Intel Xeon).", "Our DFT code, r²SCAN single point (8 atoms, 784 k-points): 30 s on 4 vCPUs (AMD EPYC).", "Together these used 9.5 vCPU-minutes."]}}